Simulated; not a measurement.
{"film": "amorphous sp²-bonded BN", "guest": "Pd", "charge": "0", "method": "Plane-wave PAW DFT in our DFT code, at Γ, in fixed periodic cells with one added atom of the guest. Many starts were proposed by a learned potential, and r²SCAN found every structure here, with a cutoff of 330 eV, coarse grids and a held total spin. Energies are single points at those structures, with a free spin and the program's search for lower electronic states, in r²SCAN, r²SCAN+rVV10 and PBEsol at 570 eV, and in HSE06 and DD-PBE0 at 510 eV. (The cutoffs are smooth, and the program's warnings quote their upper ends, 10% higher.) Another method may prefer another site, spin or path than r²SCAN's. DD-PBE0 is PBE0 with 1/ε∞ of exact exchange, here 0.27. A full shell with a wide gap was tested for a magnetic state only in r²SCAN. There is no spin–orbit coupling, and no thermal or zero-point term. A cell's highest filled and lowest empty Kohn–Sham levels are given where they lie at the guest, shifted for its images, which can put them outside the gap.", "cells": "The film is modelled by 5 periodic cells, with no surface, which were chosen from 12 for a low energy and a wide gap. Each was built from chosen groups, with no dangling bond, by Wooten, Winer and Weaire's bond switching on our own rough springs, at a chosen 2.1 g/cm³, so its chemistry is assumed, and a deposited film has more defects. The learned potential PET-MAD-S 1.6 then relaxed each, with or without a brief anneal, and kept whichever of 20 or more local disturbances lowered it, and r²SCAN+rVV10 relaxed it to zero stress. This record uses 3 of them.", "check_against_measurements": "This film and charge haven't been checked. In the method's main check, which it missed, singly charged ions' barriers in SiO₂ and As₂Se₃ were about a quarter too low. Six looser comparisons were from 56% too low to 31% too high, and four disputed or doubtful measurements were missed by factors of 2 to 9.", "known_errors": "Cells' barriers scatter by a median 21% of their mean. A missed chain leaves a barrier too high, and a missed site too low. Searched twice as hard from another seed, 11 barriers under 2.8 eV moved by a mean of 7% (37% at worst). Higher ones are usually too high: 11 moved by a mean of 12% (39% at worst), mostly downwards. The RPA, at r²SCAN's structures, differed from 113 full shells' barriers by a mean of 4%, and VASP's r²SCAN from 14 barriers by 1%. In cells four times as large, 9 barriers at charge +1 moved by a mean of 1.4%, and 3 other saddles weren't found again. Real films have rarer and deeper traps, and other defects, than a few small cells do.", "film_alone": {"atoms_in_a_cell": {"B": 66, "N": 66}, "density_g_per_cm3": 2.14, "r²SCAN_permittivity_at_Γ_as_a_median_of_three_cells": {"static": 5.74, "optical": 3.69}, "gap_at_Γ_eV": {"r²SCAN": 2.53, "r²SCAN+rVV10": 2.5, "PBEsol": 1.99, "HSE06": 3.39, "DD-PBE0": 4.33}, "flaws_summed_over_these_cells": {"B with 4 bonds": 2}}, "definitions": "A cell's barrier is the highest top on the lowest chain of hops found that takes the guest from its lowest site to a site at least 10 Å away, and counts from the lowest site. The search, in r²SCAN, pulled the guest from the low sites in many directions, ran elastic bands between some of them, converged the saddles that mattered, and relaxed to both sides of each. The other methods were run only at the first site and r²SCAN's one or two highest tops, so they can miss their own highest. It's that atom's own barrier, with no field and no other defect. The charge is the whole cell's, and the barrier has no correction for its images. The film's strain energy is that of its atoms as they stand, with the guest taken away, over the untouched film. Its lasting change compares the last site with the first, each emptied and relaxed. Two of the film's atoms count as bonded up to 0.33 Å over their covalent radii's sum, unless both are Si, Ge, B or P and they share two or more N, O or C neighbours. A bond is listed as broken or made only if their distance also changes by over 0.5 Å, and a metal's contacts with metals, Si or Ge aren't listed.", "this_charge's_mean_energy_over_the_stablest_at_mid-gap_eV": {"r²SCAN": 0.0, "HSE06": 0.0}, "mean_barrier_eV": {"r²SCAN": 1.9, "r²SCAN+rVV10": 1.9, "PBEsol": 1.81, "HSE06": 1.89, "DD-PBE0": 1.9}, "methods_spread_percent_of_r²SCAN's": 5, "methods_agree_on_the_cells'_order": true, "rates": {"about": "log₁₀ of the rate a second of such a move, from each method's mean barrier, with an assumed prefactor of 10¹³ a second, no field, and the film and the charge unchanged. An error of 0.2 eV is 1.5 powers of ten at 400 °C.", "100 °C": {"r²SCAN": -12.7, "r²SCAN+rVV10": -12.7, "PBEsol": -11.4, "HSE06": -12.5, "DD-PBE0": -12.7, "r²SCAN's_slowest_and_fastest_cells": [-22.2, -2.3]}, "400 °C": {"r²SCAN": -1.2, "r²SCAN+rVV10": -1.2, "PBEsol": -0.6, "HSE06": -1.2, "DD-PBE0": -1.2, "r²SCAN's_slowest_and_fastest_cells": [-6.5, 4.5]}}, "by_cell": {"cell 1": {"search": "11 paths that a learned potential proposed, 236 pulls (11 of them drawing together atoms of the film that had lost a bond) and 14 bands met 91 sites and 35 converged saddles, in 14,393 force calls, of which the last 3,918 gained little or nothing.", "barrier_eV": {"r²SCAN": 2.6, "r²SCAN+rVV10": 2.58, "PBEsol": 2.85, "HSE06": 2.86, "DD-PBE0": 2.86}, "r²SCAN": {"lowest_site": {"film's_bonds_changed": {"broken": {"B–N": 1}, "made": {"B–N": 2}}, "neighbours_Å": "B 1.93, N 2.16, N 2.55, B 2.68", "guest's_Bader_charge_e": 0.0, "cell's_moment_μB": 0, "lowest_empty_level": {"over_the_film's_valence_edge_eV": 2.46, "share_on_the_guest": 0.35}, "film's_strain_energy_eV": 1.18, "atoms_within_3.6_Å_of_the_guest_xyz": "B -0.06 -1.91 0.30; N 1.62 -0.72 -1.22; N -1.76 -0.05 1.85; B -0.84 -1.08 2.31; N -0.71 -2.30 1.48; N 0.66 -2.80 -0.53; B -1.49 1.35 2.18; B 1.65 0.06 -2.51; B 1.53 -2.16 -1.45; B 2.99 -0.66 -0.25; N 3.02 0.42 0.87; N 0.06 -0.77 3.38; N -2.26 2.29 1.42"}, "highest_top": {"distance_from_the_lowest_site_Å": 13.2, "film's_bonds_changed_since_then": {"broken": {"B–N": 3}, "made": {"B–N": 2}}, "neighbours_Å": "B 2.13", "guest's_Bader_charge_e": 0.1, "cell's_moment_μB": 0, "highest_filled_level": {"over_the_film's_valence_edge_eV": 0.59, "share_on_the_guest": 0.81}, "film's_strain_energy_eV": 0.57, "atoms_within_3.6_Å_of_the_guest_xyz": "B -1.68 0.54 -1.19; N -2.52 0.75 0.09; N -1.66 -0.66 -2.07; N 2.49 -0.69 0.94; N 1.83 -0.54 -2.11; N 0.00 -2.42 -1.61; B -1.39 -2.03 -1.58; B 0.77 -1.49 -2.52; N -1.54 1.79 -1.96; B 1.63 0.87 -2.51; B 2.19 -2.07 1.02; B -2.36 2.12 0.65; N 1.28 -0.07 3.01; N 1.09 -2.35 2.00; B 2.52 0.00 2.23; B 3.40 -0.14 -0.02; B 0.79 -1.39 3.13; N 0.42 1.10 -3.35"}, "hops": [{"top_eV": 1.93, "top_is": "the highest point of a pull or a band, as no saddle converged", "neighbours_at_the_top_Å": "B 2.03, B 2.62", "next_site_eV": 1.53, "neighbours_there_Å": "B 2.24, B 2.32, N 2.39, N 2.61, N 2.68", "guest_moves_Å": 3.7, "film's_largest_move_Å": 0.5}, {"top_eV": 2.18, "neighbours_at_the_top_Å": "B 2.13, B 2.17, N 2.36, N 2.37", "next_site_eV": 1.47, "neighbours_there_Å": "B 2.15, B 2.15, N 2.33, N 2.36", "guest_moves_Å": 2.1, "film's_largest_move_Å": 1.1, "lesser_sites_passed": 1}, {"top_eV": 2.59, "neighbours_at_the_top_Å": "B 1.98, B 2.25, N 2.36, N 2.43", "next_site_eV": 1.05, "neighbours_there_Å": "B 1.96, B 2.26, N 2.29, N 2.39", "guest_moves_Å": 0.2, "film's_largest_move_Å": 1.7}, {"top_eV": 2.44, "neighbours_at_the_top_Å": "B 1.95, B 2.13, N 2.17, N 2.26, B 2.35, B 2.40, B 2.42", "next_site_eV": 0.78, "neighbours_there_Å": "B 1.97, N 2.13, B 2.22, N 2.26", "guest_moves_Å": 3.2, "film's_largest_move_Å": 0.4}, {"top_eV": 2.39, "neighbours_at_the_top_Å": "N 2.17, B 2.42, B 2.57, B 2.79", "next_site_eV": 1.81, "neighbours_there_Å": "B 2.20, N 2.23, N 2.26, B 2.42", "guest_moves_Å": 3.1, "film's_largest_move_Å": 0.3, "lesser_sites_passed": 1}, {"top_eV": 2.6, "neighbours_at_the_top_Å": "B 2.13", "next_site_eV": 1.05, "neighbours_there_Å": "B 1.96, N 2.25, B 2.39", "guest_moves_Å": 6.3, "film's_largest_move_Å": 0.5, "lesser_sites_passed": 2}], "film's_bonds_changed_at_the_end": {"broken": {"B–N": 3}, "made": {"B–N": 2}}, "lasting_change_in_the_film_eV": 0.11}}, "cell 2": {"search": "191 pulls and 10 bands met 47 sites and 11 converged saddles, in 7,304 force calls, of which the last 3,791 gained little or nothing.", "barrier_eV": {"r²SCAN": 1.13, "r²SCAN+rVV10": 1.15, "PBEsol": 0.87, "HSE06": 1.02, "DD-PBE0": 1.02}, "r²SCAN": {"lowest_site": {"film's_bonds_changed": {"broken": {"B–N": 1}, "made": {"B–N": 2}}, "neighbours_Å": "B 2.15, N 2.26, B 2.29, N 2.48, N 2.50, B 2.57", "guest's_Bader_charge_e": 0.14, "cell's_moment_μB": 0, "film's_strain_energy_eV": -2.19, "atoms_within_3.6_Å_of_the_guest_xyz": "B 0.14 -2.13 0.23; N -0.65 -1.94 -0.96; B -1.34 -0.77 -1.69; N 1.81 1.34 1.02; N -0.45 2.44 0.32; B 1.06 2.34 0.16; N -0.52 0.00 -2.70; B -0.57 0.37 2.77; B 0.76 -0.79 -2.91; N 1.47 -2.72 0.32; N 0.83 0.11 3.06; B 1.50 1.30 2.50; B -1.29 2.53 1.48; B 3.10 0.60 0.61; N -0.86 1.79 2.62; N -1.49 -0.74 2.84; N 3.11 -0.89 0.70; B 2.64 -2.00 -0.22; N -0.27 -2.84 1.74; N -2.78 -0.94 -1.72; B -0.51 1.49 -3.02; B -1.33 3.17 -0.61; B -0.59 -1.89 2.88; N 2.07 -0.17 -2.82; B -0.11 -2.87 -2.01; N 1.59 3.08 -0.89"}, "highest_top": {"distance_from_the_lowest_site_Å": 8.6, "film's_bonds_changed_since_then": "none", "neighbours_Å": "B 2.23, N 2.23, B 2.25, N 2.27, B 2.33, B 2.36", "guest's_Bader_charge_e": 0.15, "cell's_moment_μB": 0, "highest_filled_level": {"over_the_film's_valence_edge_eV": 0.35, "share_on_the_guest": 0.43}, "film's_strain_energy_eV": -2.34, "atoms_within_3.6_Å_of_the_guest_xyz": "B -0.18 -0.45 2.18; N -0.98 -0.71 -1.87; B 0.71 1.60 1.42; N -1.50 0.20 1.69; B 0.20 0.09 -2.31; B -0.59 -1.96 -1.18; N 1.00 0.36 2.29; N 0.54 1.47 -2.00; N 1.57 2.04 0.28; N 0.87 -2.30 -1.22; B 1.66 1.92 -1.12; B -1.55 1.67 1.70; N -0.36 2.39 1.91; B -2.78 -0.43 1.50; N -0.31 -1.79 2.79; B -2.32 -0.54 -2.32; B 1.63 -2.98 -0.15; N -1.67 -2.86 -0.76; N 1.02 -0.74 -3.19; B 1.52 -1.90 -2.49; B -1.97 -2.87 0.66; B -0.15 -2.97 1.93"}, "hops": [{"top_eV": 0.55, "neighbours_at_the_top_Å": "B 2.29, N 2.38, N 2.42, B 2.74", "next_site_eV": 0.43, "neighbours_there_Å": "N 2.24, N 2.26, B 2.38", "guest_moves_Å": 2.4, "film's_largest_move_Å": 0.2, "lesser_sites_passed": 1}, {"top_eV": 0.65, "neighbours_at_the_top_Å": "N 2.23, B 2.45, N 2.47, N 2.56", "next_site_eV": 0.26, "neighbours_there_Å": "N 2.13, B 2.34, N 2.37, N 2.49", "guest_moves_Å": 2.5, "film's_largest_move_Å": 0.2, "lesser_sites_passed": 1}, {"top_eV": 0.95, "neighbours_at_the_top_Å": "N 2.13, B 2.24, B 2.31, N 2.41, B 2.55", "next_site_eV": 0.21, "neighbours_there_Å": "N 2.15, N 2.17, B 2.25, B 2.27", "guest_moves_Å": 4.1, "film's_largest_move_Å": 0.2, "lesser_sites_passed": 1}, {"top_eV": 1.13, "neighbours_at_the_top_Å": "B 2.23, N 2.23, B 2.25, N 2.27, B 2.33, B 2.36", "next_site_eV": 0.8, "neighbours_there_Å": "N 2.06, N 2.07, B 2.26", "guest_moves_Å": 2.8, "film's_largest_move_Å": 0.4}, {"top_eV": 0.93, "neighbours_at_the_top_Å": "N 2.16, B 2.24, N 2.25, B 2.32, B 2.35", "next_site_eV": 0.36, "neighbours_there_Å": "N 2.17, B 2.36, N 2.39, B 2.44, B 2.56, N 2.60", "guest_moves_Å": 2.3, "film's_largest_move_Å": 0.5}], "film's_bonds_changed_at_the_end": "none", "lasting_change_in_the_film_eV": 0.0}}, "cell 3": {"search": "99 pulls and 9 bands met 76 sites and 8 converged saddles, in 5,293 force calls, of which the last 4,078 gained little or nothing.", "barrier_eV": {"r²SCAN": 1.95, "r²SCAN+rVV10": 1.97, "PBEsol": 1.71, "HSE06": 1.8, "DD-PBE0": 1.8}, "r²SCAN": {"lowest_site": {"film's_bonds_changed": {"broken": {"B–N": 2}, "made": {"B–N": 2}}, "neighbours_Å": "N 2.07, B 2.18, N 2.23, B 2.24", "guest's_Bader_charge_e": 0.08, "cell's_moment_μB": 0, "film's_strain_energy_eV": -0.4, "atoms_within_3.6_Å_of_the_guest_xyz": "N -0.92 -1.70 -0.74; B -0.05 -1.35 1.71; N 0.41 2.17 0.31; B -1.01 1.92 0.56; B -0.47 -1.86 -2.01; N -1.99 1.89 -0.53; B 0.88 2.44 -1.06; B -1.82 -2.13 0.23; N -1.45 -1.94 1.61; N 0.99 -2.45 1.29; N 0.27 -0.44 2.91; B 1.30 2.27 1.45; N -0.36 -0.65 -2.91; B 2.02 -2.25 0.23; B -3.02 0.89 -0.20; B 0.91 -0.05 -3.12; N -0.12 2.55 -2.09; N -1.61 2.23 1.85; N 1.94 -2.45 -1.21; B -1.54 2.46 -1.79; N 2.27 -0.40 -2.61; B 0.10 1.02 3.34"}, "highest_top": {"distance_from_the_lowest_site_Å": 4.0, "film's_bonds_changed_since_then": "none", "neighbours_Å": "N 2.11, N 2.12, B 2.12, N 2.38, N 2.59, N 2.65, B 2.73", "guest's_Bader_charge_e": 0.18, "cell's_moment_μB": 0, "highest_filled_level": {"over_the_film's_valence_edge_eV": 0.72, "share_on_the_guest": 0.46}, "film's_strain_energy_eV": -0.28, "atoms_within_3.6_Å_of_the_guest_xyz": "N 1.58 -0.80 1.13; N -1.79 1.12 -0.18; B 0.91 1.87 -0.43; N 0.14 1.62 -1.73; B -1.27 1.35 -1.54; B -2.40 -0.08 0.43; B 0.50 -0.85 2.24; N -0.89 -1.19 2.13; N -2.13 -1.58 0.00; N 2.28 1.37 0.06; B -1.33 -2.12 1.09; B 2.44 0.42 1.16; B 2.20 -1.92 0.46; B -1.96 2.40 0.56; N 0.50 3.21 0.07; B -1.85 -0.28 2.69; B 0.60 1.25 -3.00; N 1.38 -3.09 0.42; N -2.90 0.21 1.81; N -1.18 2.74 1.73; B 0.15 3.22 1.47"}, "hops": [{"top_eV": 0.97, "neighbours_at_the_top_Å": "B 2.23, N 2.51, B 2.56, N 2.61, B 2.79", "next_site_eV": 0.5, "neighbours_there_Å": "N 2.13, N 2.14, B 2.20", "guest_moves_Å": 3.0, "film's_largest_move_Å": 0.3, "lesser_sites_passed": 1}, {"top_eV": 1.95, "neighbours_at_the_top_Å": "N 2.11, N 2.12, B 2.12, N 2.38, N 2.59, N 2.65, B 2.73", "next_site_eV": 0.69, "neighbours_there_Å": "B 2.21, N 2.23, B 2.26, N 2.28, N 2.33, N 2.68", "guest_moves_Å": 5.4, "film's_largest_move_Å": 0.2, "lesser_sites_passed": 3}, {"top_eV": 1.29, "neighbours_at_the_top_Å": "N 2.16, B 2.29, N 2.35, B 2.67", "next_site_eV": 0.41, "neighbours_there_Å": "N 2.09, N 2.17, B 2.31, B 2.34", "guest_moves_Å": 3.5, "film's_largest_move_Å": 0.1}], "film's_bonds_changed_at_the_end": "none", "lasting_change_in_the_film_eV": 0.0}}}, "doubts": ["Some of these results are doubtful; see the notes after them."], "notes_on_the_results": {"doubts": ["At the lowest site in cell 1, the guest binds to or undoes a flaw of the cell's own (B with 4 bonds), which may hold some of the charge, and may be rarer in a real film."]}, "run_times": ["further relaxations at one charge, in r²SCAN at the searches' cutoff, in our DFT code, 3 runs (133 atoms): 78 to 122 s each on one H100.", "a stretch of the search for hops, in r²SCAN at the searches' cutoff, in our DFT code, 5 runs (133 atoms): 305 to 671 s each on one H100.", "searches for saddles and their ends with a learned potential, and not DFT, 2 runs (133 atoms): 336 to 403 s each on one shared H100.", "saddles from proposed paths, in r²SCAN at the searches' cutoff, in our DFT code (133 atoms): 204 s on one H100.", "bands that could complete a lower chain, in r²SCAN at the searches' cutoff, in our DFT code, 4 runs (133 atoms): 25 to 58 s each on one H100.", "single points in r²SCAN, with the search for lower states, in our DFT code, 11 runs (132 to 133 atoms): 75 to 538 s each on 8 vCPUs (AMD EPYC 9755).", "single points in r²SCAN, then r²SCAN+rVV10, then PBEsol, with the search for lower states, in our DFT code, 8 runs (133 atoms): 126 to 262 s each on 8 vCPUs (AMD EPYC 9755).", "single points in HSE06, then DD-PBE0, with the search for lower states, in our DFT code, 8 runs (133 atoms): 26 to 47 s each on one H100.", "relaxations of the film with the guest taken out, in r²SCAN at the searches' cutoff, in our DFT code, 3 runs (132 atoms): 186 to 279 s each on 4 vCPUs (AMD EPYC 9755)."]}